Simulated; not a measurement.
{"formula": "Sc2RuSi2", "space_group": "P4/mbm", "property": "optical response and colour of a metal", "method": {"name": "r²SCAN", "program": "dft", "known_error": "In our tests on 21 metals, its reflectance near 633 nm missed the measured one by 4 percentage points in the median, but by 19 to 28 in copper, TiN and AuAl₂, and in an earlier test by 38 in VN."}, "notes": ["The spectrum is that of independent particles, without local fields or spin–orbit coupling. The free electrons' damping isn't calculated, but taken as 0.1 eV. The transitions between bands are smeared by 0.1 eV, and their lifetimes, which would smooth peaks and dips, are left out.", "A reflectance is a flat surface's at normal incidence, and the colour is that of its mirror reflection in daylight. They and ε are means over polarisations. The film is free-standing and has that mean ε, and the sunlight is AM1.5G. The sphere is far smaller than the wavelength, and a value for a range is a mean over photon energy. The dip is the lowest clear local minimum from 390 to 750 nm, and its place is only rough.", "The lowest plasmon is taken as the first energy at which ε₁ rises through zero with an ε₂ under 2, or under 5 if that zero is sharp. The strongest peak of energy loss can lie far higher. Over 8 eV ε₁ often grazes zero, so the plasmon can be many eV wide, and another zero could have counted. Its energy hasn't been tested against measurement."], "caution": "The crystal's structure or ground state is in some doubt; see the notes after the results.", "values": {"unscreened_plasma_energy_of_free_electrons_eV": 3.48, "least_unscreened_plasma_energy_over_polarisations_eV": 2.61, "polarisation_of_plasmon_and_onset": "along c", "lowest_plasmon_eV": 18.07, "interband_onset_eV": null, "reflectance_percent": {"450 nm": 50, "550 nm": 45, "633 nm": 48, "650 nm": 48}, "permittivity_at_633_nm": {"ε1": 8.4, "ε2": 20}, "dip_in_reflectance": {"wavelength_nm": 550, "reflectance_percent": 45}, "interband_ε2": {"0.5 eV": 41, "0.75 eV": 21, "1 eV": 20, "1.25 eV": 19, "1.5 eV": 14, "2 eV": 19, "3 eV": 12, "5 eV": 8.7}, "colour_CIELAB": {"L*": 74, "a*": 2, "b*": -4, "C*": 4}, "sunlight_absorbed_by_an_opaque_piece_percent": 48, "daylight_through_a_10_nm_film_percent": 23, "width_of_hyperbolic_range_eV": 0.0, "absorption_of_a_small_sphere_in_water_um2_per_um3": {"400 to 700 nm": 14, "700 to 1350 nm": 6.5}, "mean_interband_ε2_from_800_to_2500_nm": 21}, "structure": {"cell": {"a": 6.411, "c": 4.012}, "sites": [["Sc", "4g", 0.1734, 0.6734, 0], ["Ru", "2b", 0, 0, 0.5], ["Si", "4h", 0.3676, 0.8676, 0.5]], "relaxed_in": "r²SCAN", "starting_structure": "a calculated one from the Alexandria database"}, "ground_state": {"method": "r²SCAN", "program": "dft", "energy_above_hull_meV_per_atom": 31, "magnetic_order": "none"}, "notes_on_the_results": {"notes": ["The free electrons' plasma energy is 3.48 eV (2.6 across c and 4.8 along c). The plasmon is given for light polarised along c, where the crystal conducts best. That polarisation's ε₁ first rises through zero at 1.79 eV, but with an ε₂ of 8.1 that is too damped to count as a plasmon. The lowest zero that is sharp, or has little loss, is the plasmon at 18.07 eV.", "Up to 8 eV, the mean ε₂ of the transitions between bands has a local peak of 24 at 2.5 eV. For light polarised along c, the ε₂ of the transitions between bands is already over 1 at 0.3 eV, the lowest energy that is looked at, so no onset is given. A clear window, in which it stays under 1 just above the plasmon, is looked for only where the plasmon lies under 5 eV.", "At 633 nm, by axis, ε is 12 + 25i across c and 0.44 + 8.9i along c. Depending on the polarisation, it reflects 53% across c and 39% along c, a contrast of 14 points.", "Between 0.5 and 5 eV, a small sphere of it in water absorbs with its most prominent peak at 1.64 eV, where its cross-section for each volume is 12 μm² per μm³ and ε is −3.5 + 6.8i for the polarisation that absorbs most. By 5 eV that cross-section has risen further, to 50. The sphere's plasmon needs ε₁ near −3.5 and a small ε₂.", "From 2.54 eV to 4.17 eV, ε₁ is negative for one polarisation and positive for another, and that is the widest of several such stretches. But to count as hyperbolic it has to be larger in size than ε₂ in both, and no such range is 0.05 eV wide. Within that stretch it comes nearest at 2.84 eV, where ε is −6.6 + 17i across c and 5.1 + 6.0i along c.", "The remaining notes are on the crystal's structure and ground state.", "Another structure of this formula, one from the Materials Project in space group C2/m, lies 29 meV per atom below the crystal."]}, "run_times": {"this_property": ["r²SCAN single point with independent-particle optics (10 atoms, 350 k-points, 175-point k-mesh for the optics, 128 bands, k·p interpolation between the k-points): 51 s on 4 vCPUs (AMD EPYC)."]}}